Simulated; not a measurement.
{"film": "amorphous SiOₓ with x = 1.5", "guest": "Nb", "charge": "0", "method": "Plane-wave PAW DFT in our DFT code, at Γ, in fixed periodic cells with one added atom of the guest. Many starts were proposed by a learned potential, and r²SCAN found every structure here, with a cutoff of 330 eV, coarse grids and a held total spin. Energies are single points at those structures, with a free spin and the program's search for lower electronic states, in r²SCAN, r²SCAN+rVV10 and PBEsol at 570 eV, and in HSE06 and DD-PBE0 at 510 eV. (The cutoffs are smooth, and the program's warnings quote their upper ends, 10% higher.) Another method may prefer another site, spin or path than r²SCAN's. DD-PBE0 is PBE0 with 1/ε∞ of exact exchange, here 0.39. A full shell with a wide gap was tested for a magnetic state only in r²SCAN. There is no spin–orbit coupling, and no thermal or zero-point term. A cell's highest filled and lowest empty Kohn–Sham levels are given where they lie at the guest, shifted for its images, which can put them outside the gap.", "cells": "The film is modelled by 5 periodic cells, with no surface, which were chosen from 12 for a low energy and a wide gap. Each was built from chosen groups, with no dangling bond, by Wooten, Winer and Weaire's bond switching on our own rough springs, at a chosen 2.2 g/cm³, so its chemistry is assumed, and a deposited film has more defects. The learned potential PET-MAD-S 1.6 then relaxed each, with or without a brief anneal, and kept whichever of 60 or more local disturbances lowered it, and r²SCAN+rVV10 relaxed it to zero stress. This record uses 2 of them.", "check_against_measurements": "This film and charge haven't been checked. In the method's main check, which it missed, singly charged ions' barriers in SiO₂ and As₂Se₃ were about a quarter too low. Six looser comparisons were from 56% too low to 31% too high, and four disputed or doubtful measurements were missed by factors of 2 to 9.", "known_errors": "Cells' barriers scatter by a median 21% of their mean. A missed chain leaves a barrier too high, and a missed site too low. Searched twice as hard from another seed, 11 barriers under 2.8 eV moved by a mean of 7% (37% at worst). Higher ones are usually too high: 11 moved by a mean of 12% (39% at worst), mostly downwards. The RPA, at r²SCAN's structures, differed from 113 full shells' barriers by a mean of 4%, and VASP's r²SCAN from 14 barriers by 1%. In cells four times as large, 9 barriers at charge +1 moved by a mean of 1.4%, and 3 other saddles weren't found again. Real films have rarer and deeper traps, and other defects, than a few small cells do.", "film_alone": {"atoms_in_a_cell": {"Si": 44, "O": 66}, "density_g_per_cm3": 2.22, "r²SCAN_permittivity_at_Γ_as_a_median_of_three_cells": {"static": 4.45, "optical": 2.58}, "gap_at_Γ_eV": {"r²SCAN": 3.25, "r²SCAN+rVV10": 3.2, "PBEsol": 2.83, "HSE06": 4.02, "DD-PBE0": 5.84}}, "definitions": "A cell's barrier is the highest top on the lowest chain of hops found that takes the guest from its lowest site to a site at least 10 Å away, and counts from the lowest site. The search, in r²SCAN, pulled the guest from the low sites in many directions, ran elastic bands between some of them, converged the saddles that mattered, and relaxed to both sides of each. The other methods were run only at the first site and r²SCAN's one or two highest tops, so they can miss their own highest. It's that atom's own barrier, with no field and no other defect. The charge is the whole cell's, and the barrier has no correction for its images. The film's strain energy is that of its atoms as they stand, with the guest taken away, over the untouched film. Its lasting change compares the last site with the first, each emptied and relaxed. Two of the film's atoms count as bonded up to 0.33 Å over their covalent radii's sum, unless both are Si, Ge, B or P and they share two or more N, O or C neighbours. A bond is listed as broken or made only if their distance also changes by over 0.5 Å, and a metal's contacts with metals, Si or Ge aren't listed.", "this_charge's_mean_energy_over_the_stablest_at_mid-gap_eV": {"r²SCAN": 0.0, "HSE06": 0.0}, "methods_spread_percent_of_r²SCAN's": 5, "methods_agree_on_the_cells'_order": true, "rates": {"about": "log₁₀ of the rate a second of such a move, from each method's mean barrier, with an assumed prefactor of 10¹³ a second, no field, and the film and the charge unchanged. An error of 0.2 eV is 1.5 powers of ten at 400 °C.", "100 °C": {"r²SCAN": -19.1, "r²SCAN+rVV10": -18.9, "PBEsol": -18.7, "HSE06": -19.4, "DD-PBE0": -20.5, "r²SCAN's_slowest_and_fastest_cells": [-20.9, -17.5]}, "400 °C": {"r²SCAN": -4.8, "r²SCAN+rVV10": -4.7, "PBEsol": -4.6, "HSE06": -5.0, "DD-PBE0": -5.6, "r²SCAN's_slowest_and_fastest_cells": [-5.8, -3.9]}}, "by_cell": {"cell 1": {"search": "13 paths that a learned potential proposed, 437 pulls (110 of them drawing together atoms of the film that had lost a bond) and 11 bands met 238 sites and 64 converged saddles, in 21,312 force calls, of which the last 4,051 gained little or nothing.", "r²SCAN": {"lowest_site": {"film's_bonds_changed": {"broken": {"Si–O": 2}}, "neighbours_Å": "O 1.69, O 2.32, Si 2.62, Si 2.62, O 2.64", "cell's_moment_μB": 1.0, "guest's_Hirshfeld_moment_μB": 0.75, "highest_filled_level": {"over_the_film's_valence_edge_eV": 1.33, "share_on_the_guest": 0.61}, "lowest_empty_level": {"over_the_film's_valence_edge_eV": 2.85, "share_on_the_guest": 0.43}, "film's_strain_energy_eV": 8.17, "atoms_within_3.6_Å_of_the_guest_xyz": "O -0.15 -1.17 1.22; O -1.13 1.62 1.22; Si 2.35 1.01 0.57; Si 1.91 -1.24 -1.30; O -1.25 -1.73 -1.54; Si 0.13 -2.18 -2.40; O -0.88 2.56 -1.80; Si -0.12 2.39 2.36; O -3.18 -1.40 0.16; Si -2.82 1.72 1.11; Si -2.43 -2.53 -0.69"}, "highest_top": {"distance_from_the_lowest_site_Å": 6.2, "film's_bonds_changed_since_then": "none", "neighbours_Å": "O 1.68, O 2.36, O 2.55", "cell's_moment_μB": 1.0, "guest's_Hirshfeld_moment_μB": 1.38, "film's_strain_energy_eV": 7.86, "atoms_within_3.6_Å_of_the_guest_xyz": "O 0.78 -1.05 1.06; O 2.05 0.87 -0.78; O -2.11 -1.40 -0.35; O -2.31 -0.09 1.79; O -2.52 2.13 0.38; Si -2.77 -1.50 1.18; Si 2.92 1.67 0.41; O 0.93 1.08 -3.08; Si -2.48 1.54 1.93; O 1.93 2.83 0.88; Si 2.37 1.18 -2.39; Si -2.28 -1.98 -1.93"}, "hops": [{"top_eV": 1.9, "neighbours_at_the_top_Å": "O 1.76, O 2.34, O 2.41, O 2.48, Si 2.64, Si 2.98", "next_site_eV": 0.58, "neighbours_there_Å": "O 1.70, O 2.48, O 2.55, Si 2.56, Si 2.64, O 2.65", "guest_moves_Å": 1.9, "film's_largest_move_Å": 0.8, "lesser_sites_passed": 4}, {"top_eV": 2.06, "next_site_eV": 1.52, "neighbours_there_Å": "O 1.72, O 1.97, O 2.35, Si 2.50, O 2.53, Si 2.63", "guest_moves_Å": 1.3, "film's_largest_move_Å": 1.2, "lesser_sites_passed": 2}, {"top_eV": 1.92, "top_is": "the highest point of a pull or a band, as no saddle converged", "neighbours_at_the_top_Å": "O 1.72, O 1.93, O 2.26, Si 2.55", "next_site_eV": 1.49, "neighbours_there_Å": "O 1.71, O 1.91, O 2.22, O 2.59, Si 2.70", "guest_moves_Å": 3.6, "film's_largest_move_Å": 5.7, "lesser_sites_passed": 1}, {"top_eV": 1.98, "neighbours_at_the_top_Å": "O 1.70, O 2.12, O 2.22, O 2.53", "next_site_eV": 1.68, "guest_moves_Å": 1.1, "film's_largest_move_Å": 2.6, "lesser_sites_passed": 1}, {"neighbours_at_the_top_Å": "O 1.68, O 2.36, O 2.55", "next_site_eV": 1.13, "neighbours_there_Å": "O 1.71, O 2.00, O 2.30, Si 2.59, O 2.64", "guest_moves_Å": 3.4, "film's_largest_move_Å": 2.2, "lesser_sites_passed": 4}, {"neighbours_at_the_top_Å": "O 1.86, O 1.91, O 2.29, Si 3.10", "next_site_eV": 2.11, "neighbours_there_Å": "O 1.89, O 1.96, O 2.39, O 2.45, O 2.48", "guest_moves_Å": 2.5, "film's_largest_move_Å": 2.3, "lesser_sites_passed": 1}], "film's_bonds_changed_at_the_end": {"broken": {"Si–O": 1}, "made": {"Si–O": 1, "Si–Si": 1}}, "lasting_change_in_the_film_eV": -0.62}}, "cell 2": {"search": "4 paths that a learned potential proposed, 686 pulls (204 of them drawing together atoms of the film that had lost a bond) and 18 bands met 357 sites and 66 converged saddles, in 32,577 force calls, of which the last 4,498 gained little or nothing.", "r²SCAN": {"lowest_site": {"film's_bonds_changed": {"broken": {"Si–O": 3}, "made": {"Si–Si": 1}}, "cell's_moment_μB": 1.0, "guest's_Hirshfeld_moment_μB": 0.67, "highest_filled_level": {"over_the_film's_valence_edge_eV": 0.93, "share_on_the_guest": 0.55}, "lowest_empty_level": {"over_the_film's_valence_edge_eV": 2.48, "share_on_the_guest": 0.46}, "film's_strain_energy_eV": 11.81, "atoms_within_3.6_Å_of_the_guest_xyz": "O -0.97 1.32 0.53; O 1.53 -0.37 1.10; O 0.40 -0.65 -2.12; O 1.34 1.63 -1.54; Si -1.42 -1.80 1.30; O -2.70 -0.36 -1.10; Si -0.16 -2.27 -1.96; Si -2.24 -1.95 -0.80; Si 1.69 0.32 2.57; Si 1.08 0.69 -2.86; O 0.96 -2.97 -0.97; O 1.52 3.03 0.64; Si 1.15 3.15 -0.92; O 0.43 0.07 3.55"}, "highest_top": {"distance_from_the_lowest_site_Å": 6.0, "film's_bonds_changed_since_then": {"made": {"Si–O": 1}}, "neighbours_Å": "O 1.71, O 2.10, O 2.28, O 2.35", "cell's_moment_μB": 1.0, "guest's_Hirshfeld_moment_μB": 1.07, "lowest_empty_level": {"over_the_film's_valence_edge_eV": 2.44, "share_on_the_guest": 0.41}, "film's_strain_energy_eV": 9.03, "atoms_within_3.6_Å_of_the_guest_xyz": "O 0.41 1.50 0.71; O 1.47 -0.04 -1.50; O -1.73 -0.56 1.38; O -2.11 -0.14 -1.03; Si -2.61 -1.21 0.13; Si 2.92 -0.50 -0.64; O -1.87 -2.60 -0.27; O 3.19 0.58 0.57; Si 1.27 0.75 -2.95; O -0.23 0.61 3.23; Si -2.37 1.17 -2.10; Si 2.27 -2.50 0.29; Si -1.54 -0.29 3.03; O -2.04 2.59 -1.39"}, "hops": [{"top_eV": 2.08, "top_is": "the highest point of a pull or a band, as no saddle converged", "neighbours_at_the_top_Å": "O 1.71, O 2.15, O 2.39, O 2.62, Si 3.19", "next_site_eV": 1.37, "neighbours_there_Å": "O 1.71, O 1.99, O 2.40, Si 2.63, O 2.63", "guest_moves_Å": 2.5, "film's_largest_move_Å": 1.3, "lesser_sites_passed": 2}, {"top_eV": 1.92, "neighbours_at_the_top_Å": "O 1.70, O 1.96, Si 2.56, O 2.70, O 2.79", "next_site_eV": 1.12, "neighbours_there_Å": "O 1.70, O 1.98, O 2.35, Si 2.57, O 2.77", "guest_moves_Å": 2.6, "film's_largest_move_Å": 4.4}, {"neighbours_at_the_top_Å": "O 1.71, O 2.10, O 2.28, O 2.35", "next_site_eV": 1.01, "neighbours_there_Å": "O 1.70, O 2.36, O 2.42, Si 2.46, Si 2.50", "guest_moves_Å": 4.1, "film's_largest_move_Å": 4.4, "lesser_sites_passed": 3}, {"top_eV": 1.76, "neighbours_at_the_top_Å": "O 1.70, Si 2.47, Si 2.50", "next_site_eV": 0.87, "neighbours_there_Å": "O 1.71, O 2.23, Si 2.45, Si 2.59, O 2.66", "guest_moves_Å": 2.3, "film's_largest_move_Å": 3.8}, {"top_eV": 2.14, "top_is": "the highest point of a pull or a band, as no saddle converged", "neighbours_at_the_top_Å": "O 1.70, O 2.35, Si 2.47, Si 2.63", "next_site_eV": 0.78, "neighbours_there_Å": "O 1.71, O 2.19, O 2.21, Si 2.49, Si 2.57", "guest_moves_Å": 2.5, "film's_largest_move_Å": 2.3, "lesser_sites_passed": 2}, {"top_eV": 1.91, "neighbours_at_the_top_Å": "O 1.69, O 2.27, O 2.59, Si 2.83, Si 3.14", "next_site_eV": 1.65, "neighbours_there_Å": "O 1.70, O 2.22, O 2.42, Si 2.57", "guest_moves_Å": 2.1, "film's_largest_move_Å": 1.3}], "film's_bonds_changed_at_the_end": {"made": {"Si–O": 1}}, "lasting_change_in_the_film_eV": -1.27}}}, "doubts": ["Some of these results are doubtful; see the notes after them."], "notes_on_the_results": {"doubts": ["At the highest top in cell 1, in HSE06 and DD-PBE0, an electron lies in the film, away from the guest."]}, "run_times": ["further relaxations at one charge, in r²SCAN at the searches' cutoff, in our DFT code, 2 runs (111 atoms): 223 to 225 s each on one H100.", "a stretch of the search for hops, in r²SCAN at the searches' cutoff, in our DFT code, 5 runs (111 atoms): 758 to 4,228 s each on one H100.", "searches for saddles and their ends with a learned potential, and not DFT, 4 runs (111 atoms): 555 to 743 s each on one shared H100.", "saddles from proposed paths, in r²SCAN at the searches' cutoff, in our DFT code, 2 runs (111 atoms): 257 to 763 s each on one H100.", "single points in r²SCAN, with the search for lower states, in our DFT code, 8 runs (110 to 111 atoms): 101 to 1,999 s each on 8 vCPUs (AMD EPYC 9755).", "single points in r²SCAN, then r²SCAN+rVV10, then PBEsol, with the search for lower states, in our DFT code, 6 runs (111 atoms): 211 to 340 s each on 8 vCPUs (AMD EPYC 9755).", "single points in HSE06, then DD-PBE0, with the search for lower states, in our DFT code, 6 runs (111 atoms): 31 to 54 s each on one H100.", "relaxations of the film with the guest taken out, in r²SCAN at the searches' cutoff, in our DFT code, 2 runs (110 atoms): 589 to 684 s each on 4 vCPUs (AMD EPYC 9755)."]}